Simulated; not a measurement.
{"formula": "Pd4Zn3Si", "space_group": "I4/mmm", "property": "plasma frequency and Fermi velocity", "method": {"name": "r²SCAN", "program": "The DFT code and BoltzTraP2 26.3.1", "known_error": "In our tests on 28 metals, its plasma frequencies missed the measured ones by 13% in the median and were mostly too high, most of all in the magnets Fe and FeSn, at 1.7 and 2.6 times the measured."}, "notes": ["BoltzTraP2 interpolated the bands from 525 irreducible k-points. The sums over the Fermi surface are at 300 K, without spin–orbit coupling. The plasma frequency is Drude's, unscreened. All electrons are taken to have one mean free path λ, which isn't calculated. Correlations that make electrons heavier are left out."], "values": {"plasma_frequency_eV": 6.78, "rms_fermi_velocity_1e5_m_per_s": 8.08, "resistivity_times_mean_free_path_1e-16_ohm_m2": 9.11, "lowest_plasma_frequency_eV": 6.47, "highest_plasma_frequency_eV": 7.38, "resistivity_times_mean_free_path_along_best_axis_1e-16_ohm_m2": 9.05, "resistivity_times_mean_free_path_along_worst_axis_1e-16_ohm_m2": 9.15}, "structure": {"cell": {"a": 4.173, "c": 12.73}, "sites": [["Pd", "8g", 0, 0.5, 0.1187], ["Zn", "2a", 0, 0, 0], ["Zn", "4e", 0, 0, 0.2481], ["Si", "2b", 0, 0, 0.5]], "relaxed_in": "r²SCAN", "starting_structure": "a calculated one from the Alexandria database"}, "ground_state": {"method": "r²SCAN", "program": "dft", "energy_above_hull_meV_per_atom": 35, "magnetic_order": "none"}, "notes_on_the_results": {"notes": ["The plasma frequency is 6.47 eV in the ab plane and 7.38 along c, with a root mean square of 6.78. On their own k-mesh, these sums have 0.37 states per eV and atom at the Fermi level.", "The resistivity times λ is 9.15 × 10⁻¹⁶ Ω m² in the ab plane and 9.05 along c, with a harmonic mean of 9.11."]}, "run_times": {"this_property": ["r²SCAN single point with band energies, 2 runs (8 atoms, 400 k-points): 15 s (bands at 87 k-points) and 21 s (bands at 180 k-points) on 4 vCPUs (AMD EPYC).", "r²SCAN single point with band energies, 3 runs (8 atoms, 400 k-points): from 10 s (bands at 525 k-points) to 14 s (bands at 320 k-points) on 16 vCPUs (AMD EPYC), summing to 37 s.", "BoltzTraP2, band interpolation and Boltzmann transport, 3 runs (8 atoms, 5 bands): from 11 s (87 irreducible k-points) to 17 s (525 irreducible k-points) on 4 vCPUs (AMD EPYC), summing to 42 s.", "Together these used 15 vCPU-minutes."]}}